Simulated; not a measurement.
{"formula": "Mg8PtIn5", "space_group": "I-4m2", "property": "plasma frequency and Fermi velocity", "method": {"name": "r²SCAN", "program": "The DFT code and BoltzTraP2 26.3.1", "known_error": "In our tests on 28 metals, its plasma frequencies missed the measured ones by 13% in the median and were mostly too high, most of all in the magnets Fe and FeSn, at 1.7 and 2.6 times the measured."}, "notes": ["BoltzTraP2 interpolated the bands from 1183 irreducible k-points. The sums over the Fermi surface are at 300 K, without spin–orbit coupling. The plasma frequency is Drude's, unscreened. All electrons are taken to have one mean free path λ, which isn't calculated. Correlations that make electrons heavier are left out."], "values": {"plasma_frequency_eV": 4.21, "rms_fermi_velocity_1e5_m_per_s": 6.56, "resistivity_times_mean_free_path_1e-16_ohm_m2": 20.0, "lowest_plasma_frequency_eV": 4.2, "highest_plasma_frequency_eV": 4.25, "resistivity_times_mean_free_path_along_best_axis_1e-16_ohm_m2": 19.4, "resistivity_times_mean_free_path_along_worst_axis_1e-16_ohm_m2": 20.3}, "structure": {"cell": {"a": 9.195, "c": 7.422}, "sites": [["Mg", "8g", 0.2072, 0.2072, 0], ["Mg", "8i", 0.1694, 0, 0.6846], ["Pt", "2a", 0, 0, 0], ["In", "2c", 0, 0.5, 0.25], ["In", "8i", 0.2826, 0, 0.3144]], "relaxed_in": "r²SCAN", "starting_structure": "a calculated one from the Alexandria database"}, "ground_state": {"method": "r²SCAN", "program": "dft", "energy_above_hull_meV_per_atom": 64, "magnetic_order": "none"}, "notes_on_the_results": {"notes": ["The plasma frequency is 4.20 eV in the ab plane and 4.25 along c, with a root mean square of 4.21. On their own k-mesh, these sums have 0.35 states per eV and atom at the Fermi level.", "The resistivity times λ is 20.3 × 10⁻¹⁶ Ω m² in the ab plane and 19.4 along c, with a harmonic mean of 20.0."]}, "run_times": {"this_property": ["r²SCAN single point with band energies, 9 runs (14 atoms, 192 k-points): from 9 s (bands at 36 k-points) to 69 s (bands at 1,183 k-points) on 16 vCPUs, summing to 6.5 min.", "BoltzTraP2, band interpolation and Boltzmann transport, 5 runs (14 atoms): from 6 s (7 bands, 36 irreducible k-points) to 17 s (7 bands, 1,183 irreducible k-points) on 4 vCPUs (AMD EPYC), summing to 45 s.", "Together these used 1.8 vCPU-hours."]}}